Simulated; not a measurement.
{"material": "amorphous SiO₂/largely crystalline HfO₂ with an oxide layer of 75% Gd and 25% Be", "family": "dipole layers between amorphous silica and largely crystalline hafnia", "design": {"dopant": "Be", "codopant": "Gd", "share": 75}, "added_cations_1e14_per_cm2": {"Be": 1.81, "Gd": 5.44}, "method": "Learned potentials made this structure. NEP89 quenched the two films, and PET-MAD relaxed them, and then, with every mass set to 25 u, melted the middle of the stack at 5000 K, held it at 3200 K for 4.5 ps, cooled it to 1400 K in 9 ps and then to 100 K, and relaxed it. r²SCAN in VASP at 420 eV (PAW, Γ point, dipole correction) then relaxed it for up to 12 steps, towards 0.12 eV/Å. Atoms tagged 0 stayed where the potentials put them, and those tagged 2 moved as one body. A threshold shift is the vacuum step of a blank, which is the same stack with a layer of HfO₂, less this stack's. The learned potential is poor for open 4f shells, so it melted Y in place of Gd, and only the DFT relaxation tells the two apart. There Gd is trivalent, with its 4f electrons held in the core, so their levels are left out of the gap. Our DFT code has no PAW file of Eu, Gd or Yb with 4f in the core, so VASP calculated these cells. The undoped ones are our DFT code's.", "check_against_measurements": "This method missed its check: for six elements, differences between mean shifts were 0.32 V off, where 0.25 was allowed and predicting no change gives 0.44. That supports a large change's direction, and not its size. The other quantities are unchecked. No measured shift was compared for Be. Measured with Gd alone, in other stacks: about −0.35 V from a cap of unknown dose, though +0.11 V without the gate's silicon overlayer (Caraveo-Frescas et al., Applied Physics Letters, 2012).", "limits": "There is no silicon channel, gate metal or fixed charge, and the layer was put at the interface by hand. The potentials have no explicit long-range electrostatics. PET-MAD's energies favour large dipoles more than r²SCAN's do, so it probably exaggerates differences between layers. The slab's free faces can set its gap. The melt's height is fixed by an assumed volume for each oxide, which the added thickness mostly repeats.", "note": "This is one small glass. Its step scatters from glass to glass by 0.6 to 1.2 V, depending on the layer, so only the mean of many is a prediction. A state's shares are of its weight inside VASP's PAW spheres, and another division would give other shares.", "zero_of_the_shifts": "The blank only adds HfO₂ to HfO₂, which should shift nothing, yet its vacuum step lies 0.26 ± 0.05 V from that of the stack with no layer, for an unknown cause. So the zero of these shifts is unsure by about that much, and those from the blank were mostly more negative than the measured ones.", "threshold_shift_of_all_cells_V": {"mean": -0.339, "standard_error": 0.062, "cells": 125, "mean_from_the_stack_with_no_layer": -0.072}, "r2SCAN": {"vacuum_step_hafnia_less_silica_eV": -1.094, "slab_gap_eV": 4.349, "highest_filled_state_shares": {"O": 0.93, "Si": 0.0, "Hf": 0.03, "Gd": 0.04, "Be": 0.0}, "lowest_empty_state_shares": {"O": 0.15, "Si": 0.0, "Hf": 0.84, "Gd": 0.0, "Be": 0.0}, "threshold_shift_V": -0.329, "largest_force_left_eV_per_angstrom": 0.112, "dopants": {"Be": {"effective_coordination_number": 3.28, "oxygen_bond_angstrom": 1.587, "share_of_its_oxygens_on_Si": 0.67, "share_of_its_oxygens_on_Hf": 0.33}, "Gd": {"effective_coordination_number": 4.75, "oxygen_bond_angstrom": 2.237, "share_of_its_oxygens_on_Si": 0.4, "share_of_its_oxygens_on_Hf": 0.68}}, "Si_O_Si_bridges": 41, "oxygens_on_one_Si": 14, "O_O_bonds": 0}, "structure_from_the_learned_potentials": {"cell_angstrom": [10.5, 10.5, 29.0], "elements": "O O Si O O O O O O Si Si O Si Si Si O O O Si O O O Si O O O Si Si O O Si O O O Si O Si O O Si O O O O O Si O Si O Si Si O O Si Si Si O O O O O Si O O O O Si Si O O O O Hf Hf O Hf O O Hf O Hf O O Hf Hf O Hf O Hf O O O O O O Hf O O O O O Hf O Hf O O Hf Hf O O Hf O O O O O O O O O Hf O O O O Hf O O Hf Hf Hf O O Hf O Hf Hf O O O O O Hf O Gd Gd O O Gd Gd O O O Be O Gd Be O O O O Gd O", "tags": "1000010001111101010001000001111010010001110111011001110010010001001010101112121211112221212222111111221111212121222121221211221211112222222211221111111111111111111", "positions_angstrom": [[5.183, 4.394, 10.146], [2.27, 1.735, 8.427], [4.449, 5.534, 6.229], [8.019, 7.15, 5.237], [8.524, 3.012, 6.461], [0.125, 4.747, 10.6], [5.318, 6.712, 5.488], [0.569, 9.319, 8.677], [6.514, 10.289, 7.727], [2.86, 0.781, 9.652], [4.778, 8.62, 13.887], [5.939, 8.434, 9.844], [8.79, 3.108, 15.056], [0.327, 0.679, 11.359], [6.81, 8.898, 8.544], [8.186, 1.163, 12.622], [5.598, 1.404, 5.864], [8.342, 8.954, 9.166], [6.651, 0.181, 6.129], [6.735, 7.722, 7.434], [9.37, 0.597, 7.88], [4.11, 1.56, 13.3], [8.494, 4.187, 7.574], [1.124, 5.967, 8.352], [9.398, 8.479, 6.928], [2.342, 7.92, 7.206], [1.857, 1.486, 6.839], [9.739, 3.457, 10.243], [4.032, 1.548, 10.521], [2.626, 5.413, 10.346], [7.612, 2.59, 12.325], [7.057, 4.287, 8.274], [7.711, 3.483, 13.787], [2.818, 5.676, 6.135], [5.484, 4.293, 8.619], [3.783, 3.829, 12.078], [4.62, 2.615, 6.362], [8.17, 0.663, 5.692], [8.886, 5.684, 7.158], [5.748, 7.696, 11.307], [8.902, 9.515, 14.14], [6.058, 9.461, 14.6], [1.88, 10.378, 6.607], [5.086, 8.802, 12.309], [10.456, 2.093, 10.642], [1.12, 5.887, 9.979], [4.791, 5.529, 7.824], [2.828, 6.638, 14.627], [4.694, 6.469, 11.433], [1.972, 9.331, 7.84], [1.638, 6.504, 6.886], [8.378, 3.519, 11.188], [9.505, 1.681, 14.826], [4.009, 5.064, 11.04], [9.27, 1.555, 6.557], [6.573, 7.714, 5.815], [0.898, 9.701, 15.505], [0.367, 1.914, 6.28], [4.869, 4.063, 5.629], [6.068, 2.53, 11.901], [4.868, 2.918, 7.963], [9.285, 6.987, 6.275], [3.149, 9.836, 8.832], [3.404, 3.824, 18.827], [9.59, 3.572, 8.602], [6.321, 9.27, 5.342], [4.465, 2.334, 11.911], [9.541, 9.507, 8.184], [1.821, 0.4, 10.812], [3.066, 2.214, 6.042], [0.601, 7.255, 10.561], [0.346, 6.641, 5.884], [4.875, 5.116, 19.379], [8.176, 4.896, 19.556], [9.795, 8.636, 19.414], [3.124, 0.837, 22.226], [6.718, 0.734, 20.136], [8.374, 9.929, 21.747], [4.812, 0.782, 14.98], [6.623, 7.524, 23.761], [6.913, 2.134, 17.812], [10.188, 5.754, 20.02], [0.998, 5.344, 17.894], [5.092, 10.098, 19.425], [10.124, 6.084, 22.237], [3.12, 4.71, 23.711], [8.377, 3.42, 23.334], [8.335, 3.124, 16.599], [4.875, 8.672, 23.332], [6.795, 8.834, 19.14], [1.375, 7.201, 21.945], [4.873, 1.955, 21.941], [4.874, 7.203, 21.943], [3.122, 9.961, 23.694], [6.594, 5.975, 20.195], [8.321, 10.023, 19.64], [2.639, 6.99, 16.18], [4.402, 7.047, 14.2], [3.198, 1.091, 16.087], [9.807, 10.024, 11.012], [10.122, 7.523, 23.76], [3.124, 6.084, 22.238], [3.079, 0.216, 19.89], [1.65, 4.623, 19.647], [6.132, 1.798, 15.977], [10.101, 0.652, 20.069], [6.623, 6.087, 22.234], [10.151, 1.996, 18.115], [10.128, 2.27, 23.754], [5.081, 6.126, 17.781], [8.374, 8.674, 23.332], [0.847, 2.93, 16.511], [8.379, 4.679, 21.754], [1.378, 1.954, 21.935], [1.37, 9.926, 21.747], [8.875, 3.093, 19.118], [6.626, 9.966, 23.704], [4.654, 9.119, 17.717], [4.88, 9.927, 21.748], [10.129, 4.713, 23.712], [1.138, 9.804, 19.614], [3.124, 2.267, 23.761], [8.391, 6.325, 18.11], [1.144, 0.431, 17.94], [4.87, 4.677, 21.755], [4.874, 3.42, 23.336], [9.594, 7.017, 13.178], [6.625, 4.713, 23.706], [0.873, 4.927, 15.928], [0.009, 8.16, 14.607], [10.315, 7.013, 18.287], [3.116, 5.954, 20.166], [8.373, 7.203, 21.943], [10.126, 0.835, 22.228], [6.624, 2.273, 23.757], [1.374, 8.67, 23.332], [6.624, 0.838, 22.229], [3.127, 7.521, 23.763], [10.124, 9.964, 23.702], [8.376, 1.954, 21.941], [3.64, 9.52, 14.588], [1.11, 2.756, 19.265], [1.377, 3.419, 23.333], [1.374, 4.675, 21.752], [9.306, 8.052, 11.264], [1.233, 1.202, 14.934], [5.084, 1.262, 18.334], [1.571, 8.206, 18.498], [2.685, 9.03, 16.734], [6.449, 7.563, 17.358], [6.437, 3.817, 18.817], [8.433, 0.684, 17.953], [2.357, 5.055, 14.608], [9.216, 0.563, 13.611], [7.47, 7.449, 15.223], [7.948, 5.95, 13.748], [7.56, 8.892, 14.603], [0.363, 0.743, 12.985], [9.689, 4.492, 14.855], [1.728, 7.494, 13.794], [7.188, 7.176, 11.874], [2.955, 1.848, 18.181], [10.373, 6.895, 16.165]]}, "structure_after_r2SCAN": {"cell_angstrom": [10.5, 10.5, 29.0], "elements": "O O Si O O O O O O Si Si O Si Si Si O O O Si O O O Si O O O Si Si O O Si O O O Si O Si O O Si O O O O O Si O Si O Si Si O O Si Si Si O O O O O Si O O O O Si Si O O O O Hf Hf O Hf O O Hf O Hf O O Hf Hf O Hf O Hf O O O O O O Hf O O O O O Hf O Hf O O Hf Hf O O Hf O O O O O O O O O Hf O O O O Hf O O Hf Hf Hf O O Hf O Hf Hf O O O O O Hf O Gd Gd O O Gd Gd O O O Be O Gd Be O O O O Gd O", "tags": "1000010001111101010001000001111010010001110111011001110010010001001010101112121211112221212222111111221111212121222121221211221211112222222211221111111111111111111", "positions_angstrom": [[5.243, 4.501, 10.147], [2.27, 1.735, 8.427], [4.449, 5.534, 6.229], [8.019, 7.15, 5.237], [8.524, 3.012, 6.461], [0.232, 4.75, 10.583], [5.318, 6.712, 5.488], [0.569, 9.319, 8.677], [6.514, 10.289, 7.727], [2.868, 0.794, 9.666], [4.831, 8.988, 13.851], [5.931, 8.461, 9.835], [8.845, 3.614, 14.949], [0.336, 0.733, 11.406], [6.81, 8.898, 8.544], [8.261, 1.468, 12.688], [5.598, 1.404, 5.864], [8.341, 8.967, 9.156], [6.651, 0.181, 6.129], [6.735, 7.722, 7.434], [9.37, 0.597, 7.88], [4.157, 1.741, 13.31], [8.494, 4.187, 7.574], [1.124, 5.967, 8.352], [9.398, 8.479, 6.928], [2.342, 7.92, 7.206], [1.857, 1.486, 6.839], [9.784, 3.503, 10.229], [4.031, 1.604, 10.532], [2.729, 5.486, 10.26], [7.64, 2.852, 12.292], [7.057, 4.287, 8.274], [7.787, 3.876, 13.651], [2.818, 5.676, 6.135], [5.484, 4.293, 8.619], [3.791, 3.924, 12.046], [4.62, 2.615, 6.362], [8.17, 0.663, 5.692], [8.886, 5.684, 7.158], [5.743, 7.822, 11.342], [8.94, 10.017, 14.392], [6.118, 9.886, 14.466], [1.88, 10.378, 6.607], [5.093, 9.012, 12.251], [10.465, 2.132, 10.668], [1.204, 5.906, 9.971], [4.791, 5.529, 7.824], [2.846, 7.035, 14.507], [4.712, 6.574, 11.494], [1.972, 9.331, 7.84], [1.638, 6.504, 6.886], [8.393, 3.662, 11.078], [9.629, 2.214, 14.802], [4.066, 5.168, 11.039], [9.27, 1.555, 6.557], [6.573, 7.714, 5.815], [1.057, 10.182, 15.54], [0.367, 1.914, 6.28], [4.869, 4.063, 5.629], [6.102, 2.671, 11.866], [4.868, 2.918, 7.963], [9.285, 6.987, 6.275], [3.149, 9.836, 8.832], [3.438, 4.538, 18.8], [9.59, 3.572, 8.602], [6.321, 9.27, 5.342], [4.503, 2.441, 11.889], [9.541, 9.507, 8.184], [1.82, 0.424, 10.827], [3.066, 2.214, 6.042], [0.721, 7.269, 10.592], [0.346, 6.641, 5.884], [4.907, 5.812, 19.335], [8.209, 5.592, 19.489], [9.814, 9.385, 19.197], [3.179, 1.608, 22.124], [6.795, 1.52, 20.038], [8.429, 10.7, 21.645], [4.915, 1.122, 15.04], [6.678, 8.295, 23.658], [6.989, 2.826, 17.758], [10.233, 6.51, 19.956], [0.958, 5.965, 17.832], [5.151, 10.882, 19.343], [10.178, 6.856, 22.135], [3.175, 5.482, 23.608], [8.432, 4.191, 23.231], [8.192, 3.804, 16.396], [4.93, 9.443, 23.229], [6.814, 9.6, 19.172], [1.43, 7.972, 21.842], [4.927, 2.726, 21.838], [4.929, 7.974, 21.84], [3.177, 10.732, 23.592], [6.637, 6.731, 20.081], [8.373, 10.757, 19.564], [2.548, 7.285, 16.087], [4.449, 7.421, 14.215], [3.287, 1.567, 16.049], [9.802, 10.074, 11.089], [10.177, 8.294, 23.658], [3.179, 6.855, 22.135], [3.122, 0.904, 19.782], [1.702, 5.344, 19.571], [6.225, 2.16, 15.982], [10.16, 1.371, 19.998], [6.678, 6.858, 22.132], [10.252, 2.655, 18.108], [10.183, 3.041, 23.651], [4.971, 6.902, 17.772], [8.429, 9.446, 23.23], [0.952, 3.538, 16.494], [8.434, 5.45, 21.652], [1.433, 2.726, 21.833], [1.424, 10.697, 21.644], [8.903, 3.83, 18.923], [6.681, 10.738, 23.601], [4.788, 9.91, 17.592], [4.934, 10.698, 21.646], [10.184, 5.484, 23.609], [1.179, 10.476, 19.524], [3.179, 3.038, 23.658], [8.446, 6.983, 18.057], [1.16, 1.084, 17.88], [4.924, 5.448, 21.652], [4.928, 4.191, 23.233], [9.561, 7.536, 13.268], [6.679, 5.484, 23.603], [0.936, 5.522, 15.866], [0.105, 8.752, 14.541], [10.348, 7.679, 18.19], [3.158, 6.691, 20.089], [8.427, 7.974, 21.84], [10.181, 1.606, 22.125], [6.679, 3.044, 23.654], [1.429, 9.441, 23.229], [6.679, 1.609, 22.126], [3.181, 8.292, 23.661], [10.178, 10.736, 23.6], [8.43, 2.725, 21.838], [3.718, 9.868, 14.609], [1.146, 3.479, 19.235], [1.432, 4.19, 23.231], [1.429, 5.446, 21.65], [9.358, 8.051, 11.174], [1.372, 1.69, 14.884], [5.127, 2.058, 18.315], [1.622, 8.81, 18.514], [2.807, 9.391, 16.72], [6.533, 8.204, 17.442], [6.482, 4.557, 18.736], [8.506, 1.41, 17.896], [2.342, 5.47, 14.435], [9.265, 0.956, 13.722], [7.429, 7.952, 15.316], [7.945, 6.39, 13.933], [7.598, 9.36, 14.672], [0.393, 0.859, 13.037], [9.758, 4.994, 14.787], [1.796, 7.984, 13.712], [7.181, 7.34, 11.938], [2.98, 2.549, 18.052], [10.383, 7.505, 16.084]]}, "run_times": ["melt and quench of 2 cells with the learned potential PET-MAD, 64 runs (163 atoms): 2,070 to 7,181 s each on 4 vCPUs (AMD EPYC, Intel Xeon).", "r²SCAN relaxation in VASP, 127 runs (163 atoms): 736 to 7,932 s each on 16 vCPUs (AMD EPYC, Intel Xeon).", "HSE06 single point in VASP, 4 runs (163 atoms): 1,262 to 3,246 s each on 16 vCPUs (AMD EPYC)."]}